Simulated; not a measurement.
{"formula": "Ba3Sr5Cu6Co2O24", "space_group": "Cm", "property": "Bader charges", "method": {"name": "r²SCAN, with Bader's analysis of the density", "program": "our DFT code", "known_error": "In our tests on over 100 crystals, our DFT code's and VASP's mean charges of an element differed by 0.01 e in the median, and by about 0.3 e at most, in perchlorates, where our DFT code's match a calculation with all the electrons."}, "notes": ["Sites are numbered by element in the order of the structure's list, and are given only where an element's atoms differ by 0.05 e or more.", "A Bader charge is not an oxidation state: in a salt it's usually smaller, and in an alloy it also counts how the atoms share the space.", "Our own script averages the atoms' charges, and gives any maximum of the density on a bond between two like atoms of a non-metal or metalloid to those atoms.", "Electrons between the atoms, as in an electride, count as an atom's unless the density has a maximum there.", "The remaining notes are on the crystal's structure and ground state.", "Without a U, r²SCAN can turn an insulating oxide or halide with moments into a metal.", "r²SCAN can give a metal moments that are too large, or that the real one lacks, and can choose the wrong order."], "caution": "The crystal's structure or ground state is in some doubt; see the notes after the results.", "values": {"mean_charges_e": {"Ba": 1.59, "Sr": 1.64, "Cu": 1.39, "Co": 1.75, "O": -1.03}, "charges_of_unlike_sites_e": {"O1": -1.01, "O2": -1.02, "O3": -1.06, "O4": -1.03, "O5": -1.06, "O6": -1.06, "O7": -0.97, "O8": -1.06, "O9": -1.06, "O10": -1.01, "O11": -1.08, "O12": -0.97, "O13": -1.09, "O14": -1.09, "O15": -1.0, "O16": -1.06, "O17": -0.98, "O18": -0.97, "O19": -1.07, "O20": -0.97, "O21": -1.02, "O22": -1.02, "O23": -1.05, "O24": -1.05, "O25": -1.05, "O26": -1.04, "O27": -1.04, "O28": -1.08}, "mean_basin_volumes_Å3": {"Ba": 20.0, "Sr": 15.1, "Cu": 7.4, "Co": 6.7, "O": 11.6}}, "structure": {"cell": {"a": 15.457, "b": 15.516, "c": 11.003, "beta": 134.5}, "sites": [["Ba", "2a", 0, 0, 0], ["Ba", "2a", 0.4952, 0, 0.9856], ["Ba", "4b", 0.2448, 0.2519, 0.9911], ["Ba", "4b", 0.4956, 0.2512, 0.9916], ["Sr", "2a", 0.2399, 0, 0.9931], ["Sr", "2a", 0.2466, 0, 0.4816], ["Sr", "2a", 0.4851, 0, 0.4831], ["Sr", "2a", 0.748, 0, 0.4839], ["Sr", "2a", 0.7524, 0, 0.0043], ["Sr", "2a", 0.9843, 0, 0.4821], ["Sr", "4b", 0.2462, 0.2508, 0.4844], ["Sr", "4b", 0.486, 0.2502, 0.4823], ["Cu", "4b", 0.2443, 0.3754, 0.2407], ["Cu", "4b", 0.2461, 0.1254, 0.2411], ["Cu", "4b", 0.4935, 0.1244, 0.7375], ["Cu", "4b", 0.4946, 0.3754, 0.7377], ["Cu", "4b", 0.4977, 0.1222, 0.2472], ["Cu", "4b", 0.4988, 0.3749, 0.2491], ["Co", "4b", 0.2337, 0.3786, 0.7187], ["Co", "4b", 0.2353, 0.1176, 0.724], ["O", "2a", 0.005, 0, 0.2636], ["O", "2a", 0.2255, 0, 0.7034], ["O", "2a", 0.2506, 0, 0.2465], ["O", "2a", 0.48, 0, 0.2208], ["O", "2a", 0.4815, 0, 0.7234], ["O", "2a", 0.7487, 0, 0.2446], ["O", "2a", 0.7511, 0, 0.7503], ["O", "2a", 0.9999, 0, 0.7337], ["O", "4b", 0.0004, 0.2579, 0.2529], ["O", "4b", 0.1124, 0.1301, 0.7174], ["O", "4b", 0.1186, 0.3777, 0.244], ["O", "4b", 0.1197, 0.3874, 0.4937], ["O", "4b", 0.1207, 0.378, 0.9868], ["O", "4b", 0.1218, 0.1232, 0.988], ["O", "4b", 0.1221, 0.1335, 0.4963], ["O", "4b", 0.1302, 0.1262, 0.2578], ["O", "4b", 0.1308, 0.3877, 0.7466], ["O", "4b", 0.2382, 0.2669, 0.7305], ["O", "4b", 0.2494, 0.2505, 0.2492], ["O", "4b", 0.3437, 0.1211, 0.9451], ["O", "4b", 0.3533, 0.1303, 0.721], ["O", "4b", 0.3619, 0.3819, 0.7372], ["O", "4b", 0.3649, 0.3759, 0.4895], ["O", "4b", 0.37, 0.1208, 0.2368], ["O", "4b", 0.3759, 0.1254, 0.491], ["O", "4b", 0.3757, 0.3758, 0.2548], ["O", "4b", 0.3805, 0.3784, 0.0169], ["O", "4b", 0.4889, 0.249, 0.7276]], "relaxed_in": "r²SCAN", "starting_structure": "a calculated one from the Materials Project"}, "ground_state": {"method": "r²SCAN", "program": "our DFT code", "energy_above_hull_meV_per_atom": 142, "magnetic_order": "ferrimagnetic"}, "notes_on_the_results": {"notes": ["The remaining notes are on the crystal's structure and ground state.", "The crystal's relaxation began in space group Pm with 40 atoms in the primitive cell, and didn't keep that symmetry.", "Against the structure on which the magnetic orders were first compared, the lowest one's relaxation strains the crystal by up to 1.4% and shifts atoms by up to 0.32 Å."]}, "run_times": {"this_property": ["Our DFT code, r²SCAN single point with Bader charges (80 atoms, 128 k-points, spin-polarised): 2.7 h on 16 vCPUs (Intel Xeon)."]}}